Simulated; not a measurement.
{"series": "Er on Si's site in 4H-SiC, at each charge, as a scatterer of heat", "what_changes": "the charge", "about": "These values are gathered from the members' own records, and the series may have further members that aren't given here. A pair of members is compared in the methods that have both. The methods disagree on it if two put it in opposite orders, each by more than any stated margin, and it's otherwise too close to tell if one is within that margin. Signs are counted likewise. A percentage is null where the mean size is within the margin. Agreement between methods doesn't show that they're right.", "quantities": [{"quantity": "the thermal resistivity that 1e20 defects per cm³ add at 300 K, in m K/kW", "methods_and_checks": ["Each value is from VASP's force constants in that method, our T-matrix for one defect, and phono3py's Boltzmann equation, with our own sum over the three lowest branches. HSE06 and PBEsol take part of their force constants from r²SCAN, so the three aren't independent. Scattering by free carriers is left out, and for dopants that give them the measured added resistivity is typically four times r²SCAN's. For other impurities r²SCAN's is typically off by a factor of 1.6, either way. Both missed our pass mark of 1.5. Defects nearly always lower the conductivity, so the tally of signs says little here."], "members": [{"member": "a charge of +1", "note": "It's rough in r²SCAN and PBEsol, for a reason that its own record gives. It's at 2a (0, 0, 0).", "r²SCAN": 6.22, "PBEsol": 6.41}, {"member": "a charge of −1", "note": "It's at 2a (0, 0, 0).", "r²SCAN": 5.66, "HSE06": 5.57, "PBEsol": 5.92}], "agreement": {"all methods": {"on_each_member's_sign": {"agree": 2, "disagree": 0}, "on_each_pair's_order": {"agree": 1, "disagree": 0}}, "PBEsol against r²SCAN": {"on_each_member's_sign": {"agree": 2, "disagree": 0}, "on_each_pair's_order": {"agree": 1, "disagree": 0}, "mean_difference": 0.225, "mean_absolute_difference_as_percent_of_the_mean_size": 3.8, "mean_absolute_difference_in_changes_between_members_as_percent_of_their_mean_size": 12.5}}}, {"quantity": "the fall in the conductivity, as a mean over directions, at 300 K with 1e20 defects per cm³, in per cent", "methods_and_checks": ["Each value is from VASP's force constants in that method, our T-matrix for one defect, and phono3py's Boltzmann equation, with our own sum over the three lowest branches. HSE06 and PBEsol take part of their force constants from r²SCAN, so the three aren't independent. Scattering by free carriers is left out, and for dopants that give them the measured added resistivity is typically four times r²SCAN's. For other impurities r²SCAN's is typically off by a factor of 1.6, either way. Both missed our pass mark of 1.5. Defects nearly always lower the conductivity, so the tally of signs says little here."], "members": [{"member": "a charge of +1", "note": "It's rough in r²SCAN and PBEsol, for a reason that its own record gives. It's at 2a (0, 0, 0).", "r²SCAN": 71.9, "PBEsol": 72.6}, {"member": "a charge of −1", "note": "It's at 2a (0, 0, 0).", "r²SCAN": 70.0, "HSE06": 71.6, "PBEsol": 71.0}], "agreement": {"margin": 1.0, "all methods": {"on_each_member's_sign": {"agree": 2, "disagree": 0}, "on_each_pair's_order": {"agree": 1, "disagree": 0}}, "PBEsol against r²SCAN": {"on_each_member's_sign": {"agree": 2, "disagree": 0}, "on_each_pair's_order": {"agree": 1, "disagree": 0}, "mean_difference": 0.85, "mean_absolute_difference_as_percent_of_the_mean_size": 1.2, "mean_absolute_difference_in_changes_between_members_as_percent_of_their_mean_size": 15.8}}}, {"quantity": "the guest's mean stiffness against being moved alone, as a change in per cent from that of the atom that it replaces", "methods_and_checks": ["Each value is from VASP's force constants in that method, our T-matrix for one defect, and phono3py's Boltzmann equation, with our own sum over the three lowest branches. HSE06 and PBEsol take part of their force constants from r²SCAN, so the three aren't independent. Scattering by free carriers is left out, and for dopants that give them the measured added resistivity is typically four times r²SCAN's. For other impurities r²SCAN's is typically off by a factor of 1.6, either way. Both missed our pass mark of 1.5."], "members": [{"member": "a charge of +1", "note": "It's rough in r²SCAN and PBEsol, for a reason that its own record gives. It's at 2a (0, 0, 0).", "r²SCAN": -32.0, "PBEsol": -32.0}, {"member": "a charge of −1", "note": "It's at 2a (0, 0, 0).", "r²SCAN": -13.0, "HSE06": -14.0, "PBEsol": -13.0}], "agreement": {"margin": 2.0, "all methods": {"on_each_member's_sign": {"agree": 2, "disagree": 0}, "on_each_pair's_order": {"agree": 1, "disagree": 0}}, "PBEsol against r²SCAN": {"on_each_member's_sign": {"agree": 2, "disagree": 0}, "on_each_pair's_order": {"agree": 1, "disagree": 0}, "mean_difference": 0.0, "mean_absolute_difference_as_percent_of_the_mean_size": 0.0, "mean_absolute_difference_in_changes_between_members_as_percent_of_their_mean_size": 0.0}}}]}